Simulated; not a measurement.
{"material": "amorphous TiO₂ on GaP", "family": "amorphous insulators on silicon, germanium and other cubic channels", "design": {"channel": "GaP", "host": "Ti", "guest": null, "share": 0.3, "nitrogen": 0}, "what": "one periodic stack of amorphous TiO₂ and GaP(001), with two interfaces", "formula": "Ga48Ti40O92P40", "method": "A stack is periodic, with two abrupt interfaces on GaP(001), and has no native oxide, interlayer, hydrogen or fixed charge. Both of the channel's faces end in Ga. The insulator has just enough extra anions to take the electrons of the faces' cut bonds. The insulator was melted and quenched between the faces by the learned potential PET-MAD, with every mass set to 25 u, under restraints that keep the channel whole, its back bonds free of anions, the anions apart and the film unpolarised. Then r²SCAN relaxed it for up to about eight steps at one k-point, with the channel's inner planes held, and lined up the two sides by the potentials at their atoms. The insulator's edges are medians over 6 cells of the glass alone, which PET-MAD quenched and r²SCAN relaxed. They are from PBE0 with 1/ε∞ of exact exchange, in one snapshot of PET-MAD's zero-point and 300 K vibrations. The channel's edges are HSE06's at r²SCAN's lattice, with the valence edge raised as spin–orbit coupling raises r²SCAN's. The code is our DFT code, but for the channel's lattice and spin–orbit shift and the glass's ε∞, which are VASP's.", "check_against_measurements": {"summary": "This method failed its check, against internal photoemission from one group on 12 channels and photoemission from seven groups on silicon. Between channels, a change in the insulator's conduction edge over the channel's valence edge was 0.68 eV off (root mean square), where 0.5 was allowed and predicting no change gives 0.70. A change of insulator was 0.69 eV off for electrons, against 0.64, and 0.87 for holes, against 0.92. Without silica, both were about twice as far off as predicting no change. Against internal photoemission, the conduction edges of insulators other than silica lay 0.5 eV too low on silicon, on average, and 0.5 eV too high on germanium. Barriers for holes were 0.7 eV too high on average, and Al₂O₃'s and HfO₂'s on silicon 0.9 to 2.3 eV too high. Nine of the alloy channels weren't compared, SiGe among them. The channel's gap, which the barrier for electrons subtracts, is unchecked, as are the density, the permittivity and the bonds.", "properties": {}}, "caveats": ["The potential feels no long-range field, and it sets where the ions near the interface end up, and so the interface's dipole. Melting eight pairs again in r²SCAN moved their mean barriers by up to 0.7 eV, and the standard errors leave that out.", "A stack has a gap if r²SCAN gives it over 0.3 eV at its one k-point. The others are averaged in, and the mean is unsound if they are the majority.", "By our own rule, a cell is partly crystallised if its cations' strongest Bragg peak is over half a perfect crystal's. Glassy ones have 0.15 to 0.4 of it, and some lie between.", "The hybrid's gaps of these glasses can miss those of real films by about 2 eV either way. Silica's is 9.9 eV against a measured 8.9 (Afanas'ev and Stesmans, 2000)."], "this_stack": {"electron_barrier_ev": -0.632, "hole_barrier_ev": 3.055, "r2scan_gap_at_one_k_point_ev": 0.807}, "mean_of_all_stacks": {"electron_barrier_ev": -0.018, "hole_barrier_ev": 2.441, "percent_with_a_gap": 100.0}, "partly_crystallised": false, "strongest_bragg_peak_of_the_cations": 0.191, "mean_atom_of_the_channel_faces": {"bonds_to_insulator_anions": 2.062, "bonds_to_insulator_cations": 0.062, "bonds_along_the_face": 0.0, "share_with_under_four_bonds": 0.0}, "largest_force_left_ev_angstrom": 0.117, "quench_ps": 13.8, "structure_from_learned_potential": {"lattice_angstrom": [[10.9, 0.0, 0.0], [0.0, 10.9, 0.0], [0.0, 0.0, 30.709]], "sites_fractional": [["Ga", 0.0358, 0.0284, 0.4423], ["Ga", 0.2468, 0.2375, 0.4379], ["Ga", 0.976, 0.4628, 0.4414], ["Ga", 0.2516, 0.7504, 0.4439], ["Ga", 0.517, 0.0441, 0.4423], ["Ga", 0.7499, 0.2512, 0.437], ["Ga", 0.4852, 0.4645, 0.4413], ["Ga", 0.7011, 0.7338, 0.4544], ["P", 0.122, 0.3718, 0.3972], ["P", 0.3753, 0.1222, 0.3931], ["P", 0.1307, 0.8759, 0.3989], ["P", 0.3669, 0.6115, 0.4018], ["P", 0.627, 0.3759, 0.3938], ["P", 0.8793, 0.1193, 0.3992], ["P", 0.6205, 0.8808, 0.406], ["P", 0.8662, 0.6283, 0.4082], ["Ga", 0.9971, 0.2469, 0.354], ["Ga", 0.2497, 0.995, 0.3529], ["Ga", 0.9972, 0.7486, 0.3585], ["Ga", 0.2455, 0.4989, 0.3543], ["Ga", 0.5009, 0.2502, 0.3525], ["Ga", 0.7508, 0.9963, 0.3565], ["Ga", 0.4955, 0.7465, 0.3586], ["Ga", 0.7534, 0.5078, 0.3555], ["P", 0.125, 0.125, 0.3106], ["P", 0.375, 0.375, 0.3106], ["P", 0.125, 0.625, 0.3106], ["P", 0.375, 0.875, 0.3106], ["P", 0.625, 0.125, 0.3106], ["P", 0.875, 0.375, 0.3106], ["P", 0.625, 0.625, 0.3106], ["P", 0.875, 0.875, 0.3106], ["Ga", 0.0, 0.0, 0.2662], ["Ga", 0.25, 0.25, 0.2662], ["Ga", 0.0, 0.5, 0.2662], ["Ga", 0.25, 0.75, 0.2662], ["Ga", 0.5, 0.0, 0.2662], ["Ga", 0.75, 0.25, 0.2662], ["Ga", 0.5, 0.5, 0.2662], ["Ga", 0.75, 0.75, 0.2662], ["P", 0.125, 0.375, 0.2218], ["P", 0.375, 0.125, 0.2218], ["P", 0.125, 0.875, 0.2218], ["P", 0.375, 0.625, 0.2218], ["P", 0.625, 0.375, 0.2218], ["P", 0.875, 0.125, 0.2218], ["P", 0.625, 0.875, 0.2218], ["P", 0.875, 0.625, 0.2218], ["Ga", 0.0, 0.25, 0.1775], ["Ga", 0.25, 0.0, 0.1775], ["Ga", 0.0, 0.75, 0.1775], ["Ga", 0.25, 0.5, 0.1775], ["Ga", 0.5, 0.25, 0.1775], ["Ga", 0.75, 0.0, 0.1775], ["Ga", 0.5, 0.75, 0.1775], ["Ga", 0.75, 0.5, 0.1775], ["P", 0.125, 0.125, 0.1331], ["P", 0.375, 0.375, 0.1331], ["P", 0.125, 0.625, 0.1331], ["P", 0.375, 0.875, 0.1331], ["P", 0.625, 0.125, 0.1331], ["P", 0.875, 0.375, 0.1331], ["P", 0.625, 0.625, 0.1331], ["P", 0.875, 0.875, 0.1331], ["Ga", 0.9977, 0.999, 0.086], ["Ga", 0.2528, 0.244, 0.0879], ["Ga", 0.0006, 0.5016, 0.0906], ["Ga", 0.2544, 0.7491, 0.088], ["Ga", 0.5001, 0.0018, 0.0852], ["Ga", 0.7461, 0.2493, 0.0883], ["Ga", 0.4988, 0.5056, 0.0888], ["Ga", 0.7531, 0.7494, 0.0872], ["P", 0.1257, 0.3763, 0.0492], ["P", 0.3786, 0.1323, 0.0387], ["P", 0.1286, 0.8704, 0.0436], ["P", 0.3807, 0.6285, 0.0426], ["P", 0.6207, 0.3794, 0.0459], ["P", 0.8614, 0.1231, 0.0407], ["P", 0.6264, 0.8681, 0.0408], ["P", 0.8875, 0.6288, 0.0448], ["Ga", 0.9796, 0.2773, 0.0082], ["Ga", 0.2638, 0.9831, 0.9996], ["Ga", 0.0446, 0.7121, 0.9979], ["Ga", 0.2501, 0.4966, 0.0018], ["Ga", 0.4738, 0.3028, 0.9957], ["Ga", 0.7204, 0.0057, 0.9928], ["Ga", 0.4912, 0.7604, 0.993], ["Ga", 0.7597, 0.4974, 0.0067], ["O", 0.1864, 0.1992, 0.8747], ["O", 0.4897, 0.8434, 0.5645], ["O", 0.2943, 0.0309, 0.7089], ["O", 0.9971, 0.7668, 0.8548], ["Ti", 0.5459, 0.1362, 0.9162], ["O", 0.869, 0.3421, 0.4681], ["O", 0.5029, 0.2712, 0.73], ["O", 0.8712, 0.2607, 0.5601], ["O", 0.4589, 0.8304, 0.6904], ["O", 0.58, 0.0336, 0.9599], ["O", 0.4718, 0.8095, 0.8527], ["Ti", 0.8829, 0.4232, 0.7081], ["Ti", 0.4066, 0.6727, 0.7242], ["O", 0.4121, 0.0239, 0.8913], ["Ti", 0.3769, 0.9206, 0.5223], ["O", 0.375, 0.8328, 0.4744], ["Ti", 0.0337, 0.0693, 0.6257], ["Ti", 0.778, 0.1397, 0.5881], ["O", 0.44, 0.2275, 0.6468], ["Ti", 0.0923, 0.1302, 0.918], ["O", 0.3271, 0.9732, 0.8027], ["Ti", 0.6614, 0.0528, 0.8125], ["O", 0.5262, 0.5214, 0.8905], ["O", 0.1146, 0.0713, 0.7685], ["Ti", 0.8357, 0.0478, 0.8914], ["O", 0.0498, 0.2495, 0.9549], ["O", 0.8414, 0.7445, 0.7747], ["O", 0.1455, 0.6939, 0.4864], ["O", 0.6899, 0.7478, 0.5192], ["O", 0.6523, 0.0776, 0.6984], ["O", 0.6114, 0.8844, 0.6333], ["O", 0.787, 0.519, 0.7416], ["O", 0.7404, 0.9768, 0.5666], ["O", 0.9409, 0.7465, 0.6735], ["O", 0.2597, 0.4534, 0.6448], ["O", 0.4092, 0.281, 0.5577], ["O", 0.5701, 0.2699, 0.9478], ["Ti", 0.8431, 0.7802, 0.8353], ["Ti", 0.4249, 0.8425, 0.6267], ["O", 0.7979, 0.9453, 0.8386], ["O", 0.2516, 0.6555, 0.6914], ["Ti", 0.6132, 0.9125, 0.6912], ["O", 0.7553, 0.2943, 0.6993], ["O", 0.2324, 0.3118, 0.7227], ["Ti", 0.1418, 0.3577, 0.8548], ["O", 0.5865, 0.406, 0.6494], ["O", 0.1426, 0.5964, 0.9753], ["O", 0.5216, 0.7427, 0.9332], ["O", 0.4497, 0.6461, 0.6241], ["Ti", 0.4003, 0.8545, 0.9094], ["Ti", 0.6844, 0.6554, 0.7397], ["O", 0.0015, 0.0333, 0.57], ["O", 0.0656, 0.3393, 0.8018], ["O", 0.8527, 0.4997, 0.6546], ["O", 0.889, 0.9875, 0.7198], ["O", 0.2709, 0.4595, 0.857], ["Ti", 0.0794, 0.8414, 0.9006], ["Ti", 0.8204, 0.1424, 0.7232], ["Ti", 0.6585, 0.6018, 0.9109], ["Ti", 0.6681, 0.8311, 0.572], ["Ti", 0.4312, 0.4143, 0.8635], ["Ti", 0.1185, 0.7744, 0.6685], ["O", 0.3704, 0.8746, 0.9723], ["O", 0.0938, 0.834, 0.7289], ["O", 0.7762, 0.507, 0.5201], ["Ti", 0.9142, 0.8276, 0.7258], ["O", 0.869, 0.3873, 0.979], ["O", 0.8916, 0.206, 0.8951], ["O", 0.442, 0.0652, 0.4993], ["O", 0.2649, 0.7831, 0.6252], ["O", 0.045, 0.4784, 0.711], ["Ti", 0.2224, 0.9524, 0.7534], ["O", 0.0271, 0.4266, 0.8881], ["O", 0.6713, 0.1046, 0.8746], ["O", 0.1428, 0.1362, 0.4659], ["O", 0.8754, 0.1191, 0.6381], ["O", 0.9624, 0.2486, 0.7269], ["Ti", 0.5992, 0.5695, 0.632], ["Ti", 0.8983, 0.3982, 0.529], ["Ti", 0.3917, 0.3451, 0.7634], ["O", 0.0023, 0.7498, 0.5577], ["O", 0.3793, 0.3191, 0.4633], ["O", 0.0096, 0.9988, 0.8872], ["Ti", 0.6243, 0.5537, 0.521], ["O", 0.0044, 0.7919, 0.9471], ["Ti", 0.595, 0.2504, 0.6815], ["O", 0.6815, 0.5985, 0.9687], ["O", 0.0363, 0.4753, 0.4992], ["O", 0.7381, 0.7006, 0.8688], ["O", 0.9771, 0.931, 0.4866], ["Ti", 0.3663, 0.1267, 0.8393], ["O", 0.7298, 0.6758, 0.6061], ["O", 0.3728, 0.9985, 0.6221], ["O", 0.584, 0.6142, 0.4639], ["O", 0.7282, 0.8016, 0.7087], ["O", 0.3584, 0.5053, 0.7369], ["O", 0.2456, 0.8116, 0.8957], ["O", 0.5715, 0.4875, 0.5759], ["O", 0.5403, 0.689, 0.7698], ["Ti", 0.1137, 0.2382, 0.7594], ["O", 0.5938, 0.9275, 0.7781], ["Ti", 0.5397, 0.3104, 0.5933], ["O", 0.2351, 0.5822, 0.5615], ["Ti", 0.4575, 0.8418, 0.7985], ["O", 0.0877, 0.9271, 0.6471], ["O", 0.7611, 0.1423, 0.7777], ["Ti", 0.2103, 0.4753, 0.7], ["O", 0.4329, 0.2502, 0.8779], ["O", 0.2912, 0.2403, 0.7985], ["O", 0.2197, 0.9223, 0.5372], ["O", 0.6194, 0.17, 0.4632], ["O", 0.5845, 0.6109, 0.6944], ["Ti", 0.3142, 0.121, 0.6566], ["Ti", 0.269, 0.605, 0.618], ["O", 0.773, 0.4661, 0.9016], ["Ti", 0.4939, 0.2476, 0.5076], ["O", 0.4806, 0.4107, 0.8067], ["Ti", 0.8936, 0.3678, 0.9174], ["O", 0.6297, 0.2419, 0.5476], ["O", 0.5523, 0.4158, 0.4961], ["O", 0.1668, 0.1691, 0.6359], ["O", 0.1785, 0.0259, 0.9494], ["O", 0.0884, 0.6334, 0.6316], ["O", 0.9562, 0.5173, 0.5737], ["O", 0.3273, 0.7789, 0.7602], ["Ti", 0.0905, 0.6157, 0.533], ["O", 0.3526, 0.3948, 0.9727], ["Ti", 0.9148, 0.6152, 0.6196], ["O", 0.6546, 0.1938, 0.6228], ["Ti", 0.0505, 0.9031, 0.5364], ["O", 0.815, 0.9874, 0.9432], ["O", 0.5107, 0.128, 0.812]]}, "structure_after_r2scan": {"lattice_angstrom": [[10.9, 0.0, 0.0], [0.0, 10.9, 0.0], [0.0, 0.0, 30.709]], "sites_fractional": [["Ga", 0.034, 0.0282, 0.4423], ["Ga", 0.2447, 0.2346, 0.439], ["Ga", 0.9747, 0.4654, 0.4398], ["Ga", 0.248, 0.7534, 0.445], ["Ga", 0.5198, 0.0453, 0.442], ["Ga", 0.7488, 0.252, 0.4372], ["Ga", 0.4878, 0.469, 0.4415], ["Ga", 0.7053, 0.7332, 0.4532], ["P", 0.1225, 0.3709, 0.3978], ["P", 0.3752, 0.1227, 0.3938], ["P", 0.13, 0.8771, 0.3988], ["P", 0.3631, 0.6119, 0.4033], ["P", 0.6256, 0.3761, 0.394], ["P", 0.878, 0.1199, 0.3997], ["P", 0.6213, 0.8811, 0.4059], ["P", 0.866, 0.6295, 0.4075], ["Ga", 0.997, 0.2466, 0.354], ["Ga", 0.2504, 0.9958, 0.3527], ["Ga", 0.998, 0.7495, 0.3575], ["Ga", 0.2454, 0.4981, 0.3541], ["Ga", 0.4999, 0.2497, 0.3523], ["Ga", 0.7502, 0.9963, 0.3561], ["Ga", 0.4944, 0.7468, 0.3587], ["Ga", 0.7526, 0.5068, 0.355], ["P", 0.125, 0.125, 0.3106], ["P", 0.375, 0.375, 0.3106], ["P", 0.125, 0.625, 0.3106], ["P", 0.375, 0.875, 0.3106], ["P", 0.625, 0.125, 0.3106], ["P", 0.875, 0.375, 0.3106], ["P", 0.625, 0.625, 0.3106], ["P", 0.875, 0.875, 0.3106], ["Ga", 0.0, 0.0, 0.2662], ["Ga", 0.25, 0.25, 0.2662], ["Ga", 0.0, 0.5, 0.2662], ["Ga", 0.25, 0.75, 0.2662], ["Ga", 0.5, 0.0, 0.2662], ["Ga", 0.75, 0.25, 0.2662], ["Ga", 0.5, 0.5, 0.2662], ["Ga", 0.75, 0.75, 0.2662], ["P", 0.125, 0.375, 0.2218], ["P", 0.375, 0.125, 0.2218], ["P", 0.125, 0.875, 0.2218], ["P", 0.375, 0.625, 0.2218], ["P", 0.625, 0.375, 0.2218], ["P", 0.875, 0.125, 0.2218], ["P", 0.625, 0.875, 0.2218], ["P", 0.875, 0.625, 0.2218], ["Ga", 0.0, 0.25, 0.1775], ["Ga", 0.25, 0.0, 0.1775], ["Ga", 0.0, 0.75, 0.1775], ["Ga", 0.25, 0.5, 0.1775], ["Ga", 0.5, 0.25, 0.1775], ["Ga", 0.75, 0.0, 0.1775], ["Ga", 0.5, 0.75, 0.1775], ["Ga", 0.75, 0.5, 0.1775], ["P", 0.125, 0.125, 0.1331], ["P", 0.375, 0.375, 0.1331], ["P", 0.125, 0.625, 0.1331], ["P", 0.375, 0.875, 0.1331], ["P", 0.625, 0.125, 0.1331], ["P", 0.875, 0.375, 0.1331], ["P", 0.625, 0.625, 0.1331], ["P", 0.875, 0.875, 0.1331], ["Ga", 0.9964, 0.0006, 0.0867], ["Ga", 0.252, 0.2452, 0.0884], ["Ga", 0.0014, 0.5001, 0.0902], ["Ga", 0.2533, 0.7494, 0.0883], ["Ga", 0.5024, 0.0006, 0.0866], ["Ga", 0.7456, 0.2505, 0.0888], ["Ga", 0.4979, 0.5057, 0.0893], ["Ga", 0.7536, 0.7489, 0.0879], ["P", 0.1244, 0.3743, 0.0475], ["P", 0.3846, 0.1346, 0.0413], ["P", 0.1272, 0.8726, 0.0441], ["P", 0.3798, 0.6279, 0.0427], ["P", 0.6209, 0.3809, 0.0463], ["P", 0.8596, 0.1242, 0.0414], ["P", 0.6268, 0.8674, 0.0417], ["P", 0.8875, 0.6298, 0.045], ["Ga", 0.9729, 0.2787, 0.0072], ["Ga", 0.2732, 0.9834, 0.0047], ["Ga", 0.044, 0.7142, 0.999], ["Ga", 0.2489, 0.4979, 0.0015], ["Ga", 0.4732, 0.3045, 0.997], ["Ga", 0.7166, 0.0096, 0.9946], ["Ga", 0.4951, 0.7571, 0.9942], ["Ga", 0.7564, 0.5022, 0.0068], ["O", 0.1892, 0.2076, 0.8741], ["O", 0.4887, 0.8462, 0.5639], ["O", 0.2904, 0.0417, 0.7091], ["O", 0.9851, 0.7718, 0.8553], ["Ti", 0.5402, 0.1343, 0.9188], ["O", 0.8676, 0.3466, 0.468], ["O", 0.5072, 0.2864, 0.7307], ["O", 0.8749, 0.2575, 0.5575], ["O", 0.4583, 0.8412, 0.6887], ["O", 0.5725, 0.0309, 0.9622], ["O", 0.4466, 0.7966, 0.8548], ["Ti", 0.8823, 0.4296, 0.7073], ["Ti", 0.4067, 0.6793, 0.724], ["O", 0.4076, 0.0239, 0.8909], ["Ti", 0.3793, 0.9209, 0.5207], ["O", 0.378, 0.8313, 0.4734], ["Ti", 0.0328, 0.0693, 0.6208], ["Ti", 0.7685, 0.1452, 0.5847], ["O", 0.438, 0.2333, 0.6487], ["Ti", 0.1104, 0.1308, 0.9206], ["O", 0.3303, 0.9793, 0.803], ["Ti", 0.6604, 0.0613, 0.8158], ["O", 0.5231, 0.5244, 0.8937], ["O", 0.1162, 0.0779, 0.7711], ["Ti", 0.8364, 0.0627, 0.8927], ["O", 0.0289, 0.2384, 0.9525], ["O", 0.8352, 0.7535, 0.7749], ["O", 0.1412, 0.7151, 0.4915], ["O", 0.6896, 0.7476, 0.5187], ["O", 0.6481, 0.0837, 0.6998], ["O", 0.6131, 0.8882, 0.6307], ["O", 0.7854, 0.5275, 0.7398], ["O", 0.7339, 0.9829, 0.5632], ["O", 0.9393, 0.7519, 0.6762], ["O", 0.2582, 0.4609, 0.6465], ["O", 0.4097, 0.2768, 0.5588], ["O", 0.5705, 0.2685, 0.9492], ["Ti", 0.8327, 0.7928, 0.8356], ["Ti", 0.4218, 0.8472, 0.6253], ["O", 0.8085, 0.9606, 0.8398], ["O", 0.2504, 0.6631, 0.6916], ["Ti", 0.6128, 0.919, 0.6876], ["O", 0.757, 0.2984, 0.6993], ["O", 0.2326, 0.3218, 0.7241], ["Ti", 0.139, 0.3651, 0.8571], ["O", 0.5887, 0.4114, 0.6489], ["O", 0.1422, 0.6006, 0.9753], ["O", 0.5209, 0.7496, 0.9334], ["O", 0.4461, 0.6525, 0.6244], ["Ti", 0.391, 0.8588, 0.9121], ["Ti", 0.682, 0.663, 0.739], ["O", 0.0116, 0.0167, 0.5668], ["O", 0.0692, 0.3464, 0.8027], ["O", 0.8585, 0.5038, 0.654], ["O", 0.8865, 0.9955, 0.7206], ["O", 0.2708, 0.4636, 0.8601], ["Ti", 0.0662, 0.8415, 0.9018], ["Ti", 0.8214, 0.1508, 0.7263], ["Ti", 0.6491, 0.6171, 0.913], ["Ti", 0.667, 0.835, 0.57], ["Ti", 0.4305, 0.418, 0.8656], ["Ti", 0.1143, 0.7815, 0.6697], ["O", 0.3699, 0.8705, 0.9747], ["O", 0.0927, 0.8424, 0.7303], ["O", 0.7757, 0.5053, 0.5239], ["Ti", 0.9133, 0.8352, 0.7273], ["O", 0.8636, 0.3909, 0.9783], ["O", 0.8617, 0.2261, 0.8897], ["O", 0.442, 0.0673, 0.499], ["O", 0.2618, 0.7894, 0.6253], ["O", 0.0443, 0.4858, 0.713], ["Ti", 0.2232, 0.961, 0.7541], ["O", 0.0248, 0.4312, 0.8906], ["O", 0.662, 0.0967, 0.877], ["O", 0.1401, 0.1343, 0.4674], ["O", 0.8745, 0.1178, 0.6318], ["O", 0.9633, 0.2547, 0.7283], ["Ti", 0.5979, 0.5732, 0.6308], ["Ti", 0.9, 0.3961, 0.5275], ["Ti", 0.3929, 0.3544, 0.7645], ["O", 0.9954, 0.7423, 0.5598], ["O", 0.3776, 0.316, 0.4656], ["O", 0.0137, 0.0082, 0.8933], ["Ti", 0.6243, 0.555, 0.521], ["O", 0.9929, 0.7952, 0.949], ["Ti", 0.5952, 0.2538, 0.6821], ["O", 0.67, 0.6062, 0.9713], ["O", 0.0362, 0.4821, 0.4976], ["O", 0.7257, 0.7189, 0.8699], ["O", 0.9748, 0.9244, 0.4854], ["Ti", 0.3671, 0.1341, 0.8393], ["O", 0.7278, 0.6767, 0.6057], ["O", 0.3736, 0.0045, 0.6227], ["O", 0.5899, 0.6121, 0.4635], ["O", 0.7239, 0.8105, 0.7088], ["O", 0.3549, 0.5161, 0.7391], ["O", 0.232, 0.8214, 0.9001], ["O", 0.5628, 0.4936, 0.5758], ["O", 0.538, 0.6948, 0.7695], ["Ti", 0.1158, 0.2455, 0.7605], ["O", 0.5958, 0.9255, 0.7892], ["Ti", 0.5383, 0.313, 0.5933], ["O", 0.2324, 0.5839, 0.5629], ["Ti", 0.4523, 0.8408, 0.8016], ["O", 0.0826, 0.9333, 0.649], ["O", 0.762, 0.1519, 0.7799], ["Ti", 0.2083, 0.4847, 0.7017], ["O", 0.4326, 0.2529, 0.8791], ["O", 0.2942, 0.244, 0.7975], ["O", 0.2247, 0.9211, 0.5372], ["O", 0.6205, 0.1707, 0.465], ["O", 0.5796, 0.62, 0.6939], ["Ti", 0.3104, 0.1271, 0.6559], ["Ti", 0.2689, 0.6107, 0.619], ["O", 0.7705, 0.4869, 0.9033], ["Ti", 0.4907, 0.2476, 0.5067], ["O", 0.4788, 0.4192, 0.8086], ["Ti", 0.8825, 0.3776, 0.9167], ["O", 0.6317, 0.2479, 0.5485], ["O", 0.5502, 0.4175, 0.4966], ["O", 0.1647, 0.1717, 0.6334], ["O", 0.2045, 0.0475, 0.9547], ["O", 0.0857, 0.6391, 0.6329], ["O", 0.9639, 0.5108, 0.5742], ["O", 0.3277, 0.7879, 0.7592], ["Ti", 0.0886, 0.6136, 0.5339], ["O", 0.3499, 0.392, 0.973], ["Ti", 0.919, 0.617, 0.6164], ["O", 0.6511, 0.1964, 0.6233], ["Ti", 0.0568, 0.8865, 0.5323], ["O", 0.8112, 0.0048, 0.9445], ["O", 0.5119, 0.1398, 0.8119]]}, "definitions": "The barrier for holes is the channel's valence edge less the insulator's, and that for electrons is the insulator's conduction edge less the channel's. By our own rule, the glass's valence edge passes over one filled level for every 20 anions, which in oxides usually puts it 0.2 to 0.7 eV under the highest, and with nitrogen can put it further. Its conduction edge passes over up to as many empty levels that are spread over fewer than ten atoms.", "run_times": ["r²SCAN and HSE06 on the channel's crystal in our DFT code (8 atoms): 15 s on 16 vCPUs (AMD EPYC).", "melt, quench and vibrations of the glass with PET-MAD, 6 runs (105 atoms): 1,273 to 3,228 s each on 4 vCPUs (AMD EPYC, Intel Xeon).", "r²SCAN relaxation of the glass in our DFT code, 6 runs (105 atoms): 143 to 1,404 s each on 16 vCPUs (AMD EPYC, Intel Xeon).", "levels of the glass in our DFT code, once with HSE06 and twice with dielectric-dependent PBE0, 6 runs (105 atoms): 282 to 732 s each on 16 vCPUs (AMD EPYC).", "melt and quench of the insulator on the channel with PET-MAD, 10 runs (220 atoms): 542 to 1,362 s each on 16 vCPUs (Intel Xeon).", "r²SCAN relaxation of the stack in our DFT code, 10 runs (220 atoms): 165 to 493 s each on 16 vCPUs (AMD EPYC, Intel Xeon)."]}